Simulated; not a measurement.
{"formula": "C8H12BrNO3", "space_group": "P1", "property": "refractive index and optical absorption", "method": {"name": "r²SCAN+rVV10 by independent particles, moved to HSE06's gap, without excitons, local fields, phonons or spin–orbit coupling", "program": "dft", "known_error": "In our tests on three crystals of molecules or rare-gas atoms the refractive index was 6 to 9% too high, partly because their relaxed cells are denser than the measured ones."}, "notes": ["Local fields, which are strong in a molecule or a molecular ion, would lower the index most along its bonds, and can halve the birefringence, though they hardly changed a carbonate's.", "The onsets rest on HSE06's gap, which is too narrow in such crystals, and leave out excitons, which lower a real edge and so take back much of that error, or reverse it. In our two tests, that gap lay 0.3 and 0.4 eV above the measured edge of absorption.", "Coordinates of k are in the reciprocal axes of the conventional cell.", "The remaining notes are on the crystal's structure and ground state.", "In a crystal of molecules, the gap in r²SCAN+rVV10 was typically 35 to 45% narrower than by G₀W₀ in our tests."], "structure": {"cell": {"a": 5.573, "b": 7.359, "c": 12.335, "alpha": 101.53, "beta": 102.06, "gamma": 103.22}, "sites": [["C", "1a", 0, 0, 0], ["C", "1a", -0.0093, 0.4763, 0.6707], ["C", "1a", 0.0681, 0.4826, 0.3929], ["C", "1a", 0.1181, 0.4223, 0.5048], ["C", "1a", 0.1178, 0.104, 0.1235], ["C", "1a", 0.1264, 0.6966, 0.4044], ["C", "1a", 0.1846, 0.4248, 0.7567], ["C", "1a", 0.5233, 0.0228, 0.7862], ["C", "1a", 0.5635, 0.8484, 0.176], ["C", "1a", 0.6246, 0.2937, 0.9662], ["C", "1a", 0.659, 0.1013, 0.9129], ["C", "1a", 0.6874, 0.2689, 0.3936], ["C", "1a", 0.7477, 0.8626, 0.001], ["C", "1a", 0.7838, 0.8441, 0.1237], ["C", "1a", 0.8518, 0.6058, 0.7261], ["C", "1a", 0.8799, 0.2562, 0.4929], ["H", "1a", -0.0122, 0.7415, 0.7798], ["H", "1a", 0.0355, 0.7669, 0.4636], ["H", "1a", 0.0804, 0.7303, 0.3223], ["H", "1a", 0.0885, 0.3412, 0.807], ["H", "1a", 0.1286, 0.9275, 0.9651], ["H", "1a", 0.1641, 0.4159, 0.3341], ["H", "1a", 0.2879, 0.3384, 0.7124], ["H", "1a", 0.286, 0.228, 0.1599], ["H", "1a", 0.2975, 0.3831, 0.5227], ["H", "1a", 0.3208, 0.5566, 0.8151], ["H", "1a", 0.3211, 0.0165, 0.772], ["H", "1a", 0.4218, 0.2832, 0.9538], ["H", "1a", 0.4857, 0.1905, 0.3646], ["H", "1a", 0.4956, 0.9739, 0.1693], ["H", "1a", 0.5387, 0.8778, 0.7543], ["H", "1a", 0.6077, 0.1153, 0.737], ["H", "1a", 0.6105, 0.8374, 0.264], ["H", "1a", 0.7061, 0.4015, 0.9247], ["H", "1a", 0.6942, 0.7224, 0.9385], ["H", "1a", 0.7185, 0.3397, 0.0581], ["H", "1a", 0.7139, 0.6357, 0.6601], ["H", "1a", 0.751, 0.5339, 0.7795], ["H", "1a", 0.8471, 0.7167, 0.1326], ["H", "1a", 0.9167, 0.115, 0.4807], ["O", "1a", 0.0703, 0.0579, 0.2992], ["O", "1a", 0.1097, 0.569, 0.5969], ["O", "1a", 0.5692, 0.9677, 0.9759], ["O", "1a", 0.675, 0.4343, 0.2521], ["O", "1a", 0.8069, 0.3029, 0.5971], ["O", "1a", 0.9266, 0.1161, 0.9275], ["N", "1a", 0.0072, 0.0177, 0.19], ["N", "1a", 0.7854, 0.3907, 0.3405], ["Br", "1a", 0.2759, 0.6212, 0.0914], ["Br", "1a", 0.494, 0.8123, 0.4705]], "relaxed_in": "r²SCAN+rVV10", "starting_structure": "a measured one from the Crystallography Open Database"}, "values": {"refractive_index_at_long_wavelengths": 1.66, "electronic_permittivity": 2.76, "refractive_index_at_589_nm": 1.69, "refractive_index_at_589_nm_by_polarisation": {"at 37° from b": 1.59, "at 46° from a": 1.68, "at 23° from c": 1.78}, "birefringence_at_long_wavelengths": 0.161, "birefringence_at_589_nm": 0.189, "abbe_number": 36, "onset_of_direct_absorption_at_1_per_μm_eV": 4.56, "onset_above_band_gap_eV": 0.02, "onset_of_direct_absorption_at_10_per_μm_eV": 4.85, "direct_absorption_at_589_nm_per_μm": 0, "efficiency_of_an_ideal_solar_cell_0.5_μm_thick_by_direct_absorption_percent": 0.0}, "ground_state": {"method": "r²SCAN+rVV10", "program": "dft", "energy_above_hull_meV_per_atom": 326, "magnetic_order": "none"}, "notes_on_the_results": {"notes": ["Every transition is moved up by 1.01 eV, which makes the least direct gap 4.55 eV, as in HSE06. That is also its band gap, to within 0.02 eV.", "The transition across r²SCAN+rVV10's least direct gap, at the zone-boundary point k = (0.5, −0.5, 0), is weak: its Kane energy 2|p|²/m is 0.06 eV, as a mean over polarisations. No transition at that point up to 3.0 eV higher has a mean Kane energy of 1 eV.", "Some polarisation reaches 1 per μm at 4.55 eV, and at 5.34 eV all of them do, a spread of 0.79 eV. The first polarisation lies at 28° from b and the last at 34° from a, 58° apart.", "Up to 12 eV, the mean ε₂, smoothed by 0.1 eV, has peaks of 3.2 at 5.0 eV, 0.53 at 5.9 eV and 3.3 at 9.8 eV.", "The remaining notes are on the crystal's structure and ground state.", "Its volume ends 6% smaller than in the measured structure from which it began. The calculation leaves out thermal and zero-point expansion."]}, "run_times": {"this_property": ["HSE06 single point with band energies (50 atoms, 18 k-points, bands at 8 k-points): 49 s on 16 vCPUs (AMD EPYC).", "r²SCAN+rVV10 single point with independent-particle optics (50 atoms, 40 k-points, 190 bands, k·p interpolation between the k-points): 43 s on 16 vCPUs (AMD EPYC).", "r²SCAN+rVV10 single point with independent-particle optics (50 atoms, 40 k-points, 1 k-point for the optics, 74 empty bands): 48 s on 16 vCPUs (AMD EPYC).", "Together these used 37 vCPU-minutes."]}}